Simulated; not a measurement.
{"formula": "HgCdO2", "space_group": "R-3m", "property": "relaxed structure and formation energy", "method": {"name": "r²SCAN", "program": "our DFT code", "known_error": "On oxides and halides in our tests, it missed measured formation enthalpies by 0.07 eV per atom and volumes by 1% on average. Its competing phases and elements may have used any of our builds. Put on one zero, their energies agreed within 0.13 meV per atom in nine of ten, but about one magnetic run in fifty ended in another state."}, "notes": ["A learned potential took the relaxation's first steps, and DFT finished it. No distortion of lower symmetry was looked for, except any that an order of spins or orbitals brings, so the crystal may be unstable against one.", "The values with spin–orbit coupling rest on a further run, with no atom moved. All the others leave it out. In our tests on six compounds, our DFT code and VASP differed by 0.01 eV per atom on average in the coupling's effect on the formation energy.", "The hull is built from a list of measured and predicted phases of these elements, in the same method. Most of those were relaxed by a learned potential and then loosely by DFT, which in a few left the potential's cell as it was.", "The formation energy is relative to solid Hg, hcp Cd and O₂ molecules.", "The relaxed crystal is itself among the listed phases, one from the Materials Project.", "The gap of an oxide of Zn, Cd, In or tetravalent Sn in r²SCAN is often half the real one."], "structure": {"cell": {"a": 3.49, "c": 18.682}, "sites": [["Hg", "3a", 0, 0, 0], ["Cd", "3b", 0, 0, 0.5], ["O", "6c", 0, 0, 0.1057]], "relaxed_in": "r²SCAN", "before_relaxation": {"source": "a calculated one from the Materials Project", "space_group": "R-3m", "cell": {"a": 3.577, "c": 18.879}, "sites": [["Hg", "3a", 0, 0, 0], ["Cd", "3b", 0, 0, 0.5], ["O", "6c", 0, 0, 0.1066]]}}, "values": {"formation_energy_eV_per_atom": -0.853, "energy_above_hull_meV_per_atom": 0, "cohesive_energy_eV_per_atom": 2.66, "band_gap_eV": 0.91, "gap_is_direct": true, "least_direct_gap_eV": 0.91, "density_g_per_cm3": 8.72, "volume_Å3_per_atom": 16.42, "magnetic_order": "none", "formation_energy_with_spin_orbit_eV_per_atom": -0.864, "band_gap_with_spin_orbit_eV": 0.95, "least_direct_gap_with_spin_orbit_eV": 0.95, "dimensions_of_bonding": 3, "is_polar": false, "nearest_neighbours_Å": {"Hg–O": 1.97, "Cd–O": 2.31}, "neighbours": {"Hg": "2 O at 1.97 Å (180° apart)", "Cd": "6 O at 2.31 Å [CdO₆ octahedron, angles 82 to 98°]", "O": "1 Hg at 1.97 Å and 3 Cd at 2.31 Å"}, "shortest_distances_of_other_pairs_Å": {"Hg–Hg": 3.49, "Cd–Cd": 3.49, "Hg–Cd": 3.71}, "lowest_mixture_of_other_formulas": [{"formula": "HgCd2O3", "space_group": "R-3m", "share_of_atoms": 0.75, "formation_energy_eV_per_atom": -0.981, "structure_is_from": "Alexandria"}, {"formula": "HgO", "space_group": "Pnma", "share_of_atoms": 0.25, "formation_energy_eV_per_atom": -0.403, "structure_is_from": "the Materials Project"}], "energy_above_that_mixture_meV_per_atom": -17}, "measured": ["Measured on CdHgO2 (C2/m): volume 15.04 Å³/atom (diffraction)."], "notes_on_the_results": {"notes": ["Through its 6 O, Cd shares edges with 6 Cd. That count leaves out Hg.", "Another structure of this formula, one from the Materials Project in space group C2/m, is level with the crystal, and has nearly the same volume.", "No moments survive from a start with parallel spins.", "The band gap is direct, at Γ. The valence bands are as high at the zone-boundary point k = (0, 0.5, 1), to within 0.01 eV. Here k is in the reciprocal axes of the conventional cell."]}, "run_times": {"relaxation_and_ground_state": ["The learned potential PET-MAD, first guess at the structure, which DFT may not use (4 atoms): 11 s on 4 vCPUs (AMD EPYC).", "Our DFT code, r²SCAN single point, 4 runs (4 atoms): from 4 s (578 k-points) to 6 s (648 k-points) on 4 vCPUs (AMD EPYC), summing to 20 s.", "Our DFT code, r²SCAN relaxation (4 atoms, 338 k-points, 6 steps): 5 s on 4 vCPUs (AMD EPYC).", "Our DFT code, r²SCAN single point with band energies, 2 runs (4 atoms, 432 k-points): 4 s (bands at 8 k-points) and 7 s (bands at 213 k-points) on 4 vCPUs (AMD EPYC).", "Our DFT code, r²SCAN+SOC single point with band energies (4 atoms, 196 k-points, bands at 9 k-points): 6 s on 4 vCPUs (AMD EPYC).", "Together these used 3.5 vCPU-minutes."]}}